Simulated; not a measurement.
{"title": "On fluorinated rutile SnO₂(110), with 9.3 F per nm², one Sn atom takes 1 PMe₃", "sort": "ligand addition", "process": "A model of a step in thermal atomic layer etching. Materials and reagents are varied systematically, so this pair needn't be a known or workable etch.", "surface": "fluorinated rutile SnO₂(110), with 9.3 F per nm². The reacting atom is one of the top Sn atoms, chosen for its bonds to F. It starts with 5 O and 1 F as neighbours, of which 1 F is terminal.", "notation": "Each energy is that of its equation's right side less the left, so it's negative where energy is released. What isn't in square brackets is a gas. PMe₃ is trimethylphosphine.", "series": [{"series": "On fluorides and fluorinated surfaces, a metal atom takes 1 PMe₃", "what_changes": "the surface", "here": "fluorinated rutile SnO₂(110), with 9.3 F per nm²"}, {"series": "On fluorinated rutile SnO₂(110), with 9.3 F per nm², one Sn atom takes 1 of a neutral base", "what_changes": "the ligand", "here": "PMe₃"}, {"series": "On fluorinated rutile SnO₂(110), with 9.3 F per nm², one Sn atom takes one PMe₃ after another", "what_changes": "their number", "here": 1}], "method": {"slab": "The slab was cut from the bulk crystal, with 4 trilayers, of which the lowest 2 are held. Some of the top layer's O were each exchanged for two F, at places that were sought with the learned potential PET-MAD and ranked in r²SCAN+rVV10. Its back has the same ending, which is held too. For this record DFT relaxed all but the 78 held atoms of the slab's 156 (Sn₄₈O₈₄F₂₄), in a periodic cell of 11.71 by 11.71 Å at 70° (1.29 nm²) that is 35 Å high.", "dft": "Plane-wave PAW DFT in our DFT code, with a cutoff of 570 eV (around which the plane waves fade out), the Γ point alone, Gaussian smearing of 0.02 eV and a dipole correction. Each gas is one molecule in a box, at the same cutoff. Structures were converged on r²SCAN+rVV10's own forces, to 0.03 eV/Å unless a doubt says otherwise, by our optimiser, in which a learned potential only chooses the next point. Each energy is then a single point with a search for lower electronic states, magnetic ones included. The values in HSE06-D3(BJ), rev-vdW-DF2, RPBE and ωB97M-V are such single points on r²SCAN+rVV10's structures, and not those methods' own minima or saddles. RPBE has no dispersion term, so can put a state that dispersion binds, as it does a large adsorbed molecule, far too high.", "search": "Each changed surface was searched with the potential PET-MAD-S 1.6, learned from r²SCAN without spin, with D3(BJ) added, in 336 to 768 relaxations from random starts, short hot dynamics, ligands placed anew and hops of anions. Only forms in which every ligand is whole and bonded to the reacting atom, and no other metal atom has moved by over 1.6 Å, were counted. Those counts include a deeper search, from new starts and with more moves of anions, for the surface without its Sn atom and 4 F. The vacancy was also searched without the limit on moves, which gained 0.1 eV at most. More starts were then made from these states' forms and their relatives' (with other ligands, or more or fewer, on this slab or a like one), and most were first relaxed and ranked with a second learned potential. Such a start led DFT to the given form of [the surface with 1 PMe₃ on its Sn atom]. This record's counts and times leave out that ranking, and the starts that weren't kept. Molecules' shapes and spins were searched with the learned potential OrbMol-v2. DFT relaxed the lowest one or few of each, and its own lowest is given. A lower form may exist."}, "known_errors": ["This sort of step hasn't been checked against measurements on surfaces.", "A search with twice the effort and another seed led DFT to a form of one of the changed surfaces over 0.1 eV lower in 11 of 46 repeated cases (by up to 1.33 eV). Those repeats were made without any deeper search. On halides, slabs with 1.5 to 2.1 times the atoms changed 12 cases' energies by 0.076 eV on average (2.1% of their mean size), and by at most 0.22. VASP, on the same structures and where it found the same total moments, changed 26 cases' energies by 0.035 eV on average (1.3% of their mean size), and by at most 0.18. A finer k-mesh changed 24 cases' energies by 0.007 eV on average (0.2% of their mean size), and by at most 0.08.", "With two or more ligands on the atom, one search alone can miss a far lower form. ", "Molecules and crystals passed our check of the changes between like cases, against measured or tabulated enthalpies, which include the vibrations that these energies lack. r²SCAN+rVV10's mean errors, with their shares of the enthalpies' mean size, were 0.17 eV (5%) for 19 sublimations of halides, 0.10 eV (9%) for 13 gaseous dimers and adducts, 0.31 eV (33%) for 9 gas reactions that each exchange two to four F for Cl (half of it from InF₃ alone) and 0.33 eV (35%) for 4 reactions that form gaseous acetylacetonates. In the first two groups its values mostly lie above the enthalpies. On r²SCAN+rVV10's structures the four shares were 4, 8, 50 and 52% in HSE06-D3(BJ); 11, 10, 39 and 46% in rev-vdW-DF2; 43, 42, 41 and 53% in RPBE; 4, 5, 35 and 24% in ωB97M-V.", "Energies are electronic ones, extrapolated to no smearing, with no zero-point, thermal or entropy terms and no spin–orbit coupling. They hold for this slab and coverage, and the slab's size wasn't varied for this case.", "These are differences between minima. No barrier was calculated, nor any decomposition of the ligands, and each gas is the one written molecule, though some would condense or form larger ones."], "doubts": ["Binding on this face changes with the number of layers. On the bare slab, split water is bound about 0.1 eV (6%) more weakly than with five or six."], "values": [{"quantity": "energy to take up the last ligand", "definition": "[the starting surface] + PMe₃ → [the surface with 1 PMe₃ on its Sn atom]", "eV": {"r²SCAN+rVV10": -1.33, "HSE06-D3(BJ)": -1.33, "rev-vdW-DF2": -1.12, "RPBE": 0.17, "ωB97M-V": -1.23}, "agreement": "The 4 methods with dispersion agree on the sign, and span 0.21 eV, or 16% of r²SCAN+rVV10's value. RPBE, without dispersion, has the opposite sign to r²SCAN+rVV10."}, {"quantity": "energy for the atom to leave with its ligands", "definition": "[the surface with 1 PMe₃ on its Sn atom] → [the surface without its Sn atom and 4 F] + SnF₄(PMe₃)", "eV": {"r²SCAN+rVV10": 5.69, "HSE06-D3(BJ)": 5.56, "rev-vdW-DF2": 4.38, "RPBE": 1.42, "ωB97M-V": 5.8}, "agreement": "The 4 methods with dispersion agree on the sign, and span 1.42 eV, or 25% of r²SCAN+rVV10's value. RPBE, without dispersion, has the same sign as r²SCAN+rVV10."}, {"quantity": "energy for the atom to leave as its plain halide", "definition": "[the starting surface] → [the surface without its Sn atom and 4 F] + SnF₄", "eV": {"r²SCAN+rVV10": 5.96, "HSE06-D3(BJ)": 5.73, "rev-vdW-DF2": 4.69, "RPBE": 2.67, "ωB97M-V": 5.98}, "agreement": "The 4 methods with dispersion agree on the sign, and span 1.29 eV, or 22% of r²SCAN+rVV10's value. RPBE, without dispersion, has the same sign as r²SCAN+rVV10."}, {"quantity": "energy of the whole removal from this site", "definition": "[the starting surface] + PMe₃ → [the surface without its Sn atom and 4 F] + SnF₄(PMe₃)", "eV": {"r²SCAN+rVV10": 4.36, "HSE06-D3(BJ)": 4.23, "rev-vdW-DF2": 3.27, "RPBE": 1.59, "ωB97M-V": 4.57}, "agreement": "The 4 methods with dispersion agree on the sign, and span 1.30 eV, or 30% of r²SCAN+rVV10's value. RPBE, without dispersion, has the same sign as r²SCAN+rVV10."}], "notes": ["In the search for the surface with 1 PMe₃ on its Sn atom, the learned potential met a form 1.69 eV below the given one, in which a ligand broke up or bonded to another atom than a metal's, and which DFT didn't calculate. That form was passed over, so the state may be metastable.", "With 1 PMe₃, 1 of the surface's own F has gone to a new site, and that state's energy includes this, on which the methods can differ much."], "states": {"about": "All of these are r²SCAN+rVV10's, unless a key names another method. An atom's number is its place in the cell, and a bonded neighbour is any atom within about 1.3 times the sum of the covalent radii. A slab's gap and edges are those of the whole thin slab at its k-points, surface states and underside included, so they aren't the material's own. Where a molecule has no bound empty level, its LUMO is a state of its box. The dipole is the whole cell's, and is positive where its positive end is on top. Numbers differ from state to state. Positions are those of the reacting atom, its ligands and their bonded neighbours, or of the atoms around a vacancy, with the vacuum along +z.", "each": [{"state": "the starting surface", "formula": "Sn₄₈O₈₄F₂₄", "bonded_neighbours_Å": {"Sn139": "F151 1.90, O109 2.09, O123 2.09, O131 2.09, O127 2.09, O121 2.09"}, "bonds_that_tie_it_to_the_surface_Å": {"Sn139": [2.09, 2.09, 2.09, 2.09, 2.09]}, "bader_charges_e": {"Sn139": 2.65}, "gap_eV": {"r²SCAN+rVV10": 2.17, "HSE06-D3(BJ)": 3.29}, "band_edges_from_the_vacuum_eV": {"r²SCAN+rVV10": {"highest_filled": -9.93, "lowest_empty": -7.76}, "HSE06-D3(BJ)": {"highest_filled": -10.93, "lowest_empty": -7.64}}, "dipole_e_Å": -0.01, "positions_Å": "O109 7.16 0.92 16.07; O121 9.24 0.74 18.04; O123 6.62 -1.09 18.04; O127 5.08 1.10 18.04; O131 7.70 2.94 18.04; Sn139 7.16 0.92 18.15; F151 7.16 0.92 20.05"}, {"state": "the surface with 1 PMe₃ on its Sn atom", "formula": "Sn₄₈PC₃H₉O₈₄F₂₄", "other_starts_relaxed_by_dft_lie_higher_by_eV": [0.77, 0.77, 1.25], "bonded_neighbours_Å": {"Sn139": "O131 2.06, O123 2.10, O121 2.11, O127 2.11, O109 2.13, P157 2.67"}, "bonds_that_tie_it_to_the_surface_Å": {"Sn139": [2.06, 2.1, 2.11, 2.11, 2.13]}, "ligands'_bonds_to_metal_atoms_Å": ["PMe₃: P157–Sn139 2.67"], "rise_from_its_starting_place_Å": 0.07, "bader_charges_e": {"Sn139": 2.33, "P157": 1.81, "sum over the ligands": 0.55}, "gap_eV": {"r²SCAN+rVV10": 2.03, "HSE06-D3(BJ)": 2.74}, "band_edges_from_the_vacuum_eV": {"r²SCAN+rVV10": {"highest_filled": -8.03, "lowest_empty": -6.01}, "HSE06-D3(BJ)": {"highest_filled": -8.61, "lowest_empty": -5.87}}, "dipole_e_Å": 1.24, "positions_Å": "O109 7.17 0.88 16.09; O121 9.26 0.72 18.13; O123 6.61 -1.08 18.12; O127 5.07 1.13 18.08; O131 7.75 2.89 17.90; Sn139 7.16 0.95 18.22; P157 6.99 0.89 20.88; C158 8.23 1.73 21.87; C159 5.42 1.57 21.45; C160 7.09 -0.83 21.45; H161 8.22 2.80 21.66; H162 7.96 1.54 22.91; H163 9.23 1.34 21.67; H164 5.34 1.35 22.52; H165 5.44 2.65 21.29; H166 4.58 1.11 20.93; H167 6.38 -1.47 20.93; H168 6.85 -0.83 22.52; H169 8.11 -1.20 21.33"}, {"state": "PMe₃", "formula": "PC₃H₉", "bader_charges_e": {"P1": 1.6}}, {"state": "the surface without its Sn atom and 4 F", "formula": "Sn₄₇O₈₄F₂₀", "other_starts_relaxed_by_dft_lie_higher_by_eV": [0.21, 0.46], "bonded_neighbours_Å": {"O109": "Sn85 1.97, Sn90 1.98", "O121": "Sn135 1.94, Sn143 1.95", "O131": "Sn136 1.94, Sn143 1.95", "O123": "Sn139 1.95, Sn133 1.95", "O127": "Sn139 1.95, Sn134 1.95", "Sn139": "O123 1.95, O127 1.95, O110 2.01, O126 2.16, O129 2.16", "Sn143": "O131 1.95, O121 1.95, O111 2.01, O122 2.11, O132 2.11", "Sn133": "O123 1.95, O128 2.04, O117 2.05, O115 2.06, F144 2.09, F149 2.15"}, "gap_eV": {"r²SCAN+rVV10": 1.68, "HSE06-D3(BJ)": 2.74}, "dipole_e_Å": 1.01, "positions_Å": "O109 7.17 0.92 16.01; O121 9.44 0.78 18.42; O123 6.51 -1.29 18.44; O127 4.86 1.07 18.44; O131 7.81 3.11 18.42; Sn133 7.75 -2.73 18.02; Sn139 4.66 -0.83 18.03; Sn143 9.67 2.67 18.02"}, {"state": "SnF₄(PMe₃)", "formula": "SnPC₃H₉F₄", "other_starts_relaxed_by_dft_lie_higher_by_eV": [0.0], "bonded_neighbours_Å": {"Sn1": "F3 1.90, F5 1.94, F2 1.94, F4 1.94, P6 2.57"}, "bader_charges_e": {"Sn1": 2.54, "F2": -0.74, "F3": -0.71, "F4": -0.74, "F5": -0.74, "P6": 1.82}, "homo_lumo_gap_eV": {"r²SCAN+rVV10": 5.25, "HSE06-D3(BJ)": 6.14}, "positions_Å": "Sn1 7.30 7.80 7.94; F2 8.41 8.68 6.61; F3 6.33 6.73 6.71; F4 5.77 8.75 8.65; F5 8.05 6.32 8.95; P6 8.63 9.26 9.60; C7 10.40 8.91 9.53; C8 8.40 11.02 9.27; C9 8.10 8.97 11.31; H10 10.75 9.11 8.52; H11 10.56 7.86 9.75; H12 10.95 9.53 10.24; H13 8.96 11.62 9.98; H14 7.34 11.26 9.33; H15 8.75 11.23 8.26; H16 8.66 9.59 12.00; H17 8.26 7.92 11.55; H18 7.04 9.19 11.39"}, {"state": "SnF₄", "formula": "SnF₄", "bonded_neighbours_Å": {"Sn1": "F5 1.88, F4 1.88, F2 1.88, F3 1.88"}, "bader_charges_e": {"Sn1": 2.72, "F5": -0.68}}]}, "run_times": ["r²SCAN+rVV10 relaxation in our DFT code, with the learned potential PET-MAD choosing the steps, 10 runs (151 to 169 atoms): 72 to 365 s each on 16 vCPUs (AMD EPYC, AMD EPYC 9755, Intel Xeon).", "r²SCAN+rVV10 single point in our DFT code, with a search for lower electronic states, 10 runs (151 to 169 atoms): 98 to 571 s each on 16 vCPUs (AMD EPYC, AMD EPYC 9755, Intel Xeon).", "search for low forms with the learned potential PET-MAD and D3(BJ), 5 runs (151 to 169 atoms): 2,344 to 5,797 s each on 16 vCPUs (AMD EPYC, Intel Xeon).", "search for low forms with the learned potential PET-MAD and D3(BJ) (156 atoms): 2,001 s on 32 vCPUs (Intel Xeon).", "rev-vdW-DF2 single point in our DFT code, with a search for lower electronic states, 4 runs (151 to 169 atoms): 67 to 234 s each on 16 vCPUs (AMD EPYC, AMD EPYC 9755, Intel Xeon).", "RPBE single point in our DFT code, with a search for lower electronic states, 4 runs (151 to 169 atoms): 55 to 148 s each on 16 vCPUs (AMD EPYC, AMD EPYC 9755, Intel Xeon).", "HSE06-D3(BJ) single point in our DFT code, with a search for lower electronic states (156 atoms): 15 s on one H200.", "ωB97M-V single point in our DFT code, with a search for lower electronic states (156 atoms): 35 s on one H200.", "HSE06-D3(BJ) single point in our DFT code, with a search for lower electronic states (169 atoms): 21 s on one H100.", "ωB97M-V single point in our DFT code, with a search for lower electronic states (169 atoms): 53 s on one H100.", "search for a molecule's low forms with the learned potential OrbMol-v2, 3 runs (5 to 18 atoms): 13 to 71 s each on 8 vCPUs (AMD EPYC).", "r²SCAN+rVV10 relaxation of a molecule in our DFT code, with the learned potential OrbMol-v2 choosing the steps, 4 runs (5 to 18 atoms): 15 to 137 s each on 16 vCPUs (AMD EPYC, Intel Xeon).", "r²SCAN+rVV10 single point of a molecule in our DFT code, with a search for lower electronic states, 2 runs (5 to 13 atoms): 35 to 38 s each on 8 vCPUs (AMD EPYC).", "rev-vdW-DF2 single point of a molecule in our DFT code, with a search for lower electronic states, 2 runs (5 to 13 atoms): 20 to 22 s each on 8 vCPUs (AMD EPYC).", "RPBE single point of a molecule in our DFT code, with a search for lower electronic states, 2 runs (5 to 13 atoms): 10 to 13 s each on 8 vCPUs (AMD EPYC).", "HSE06-D3(BJ) single point of a molecule in our DFT code, with a search for lower electronic states (13 atoms): 32 s on 8 vCPUs (AMD EPYC).", "ωB97M-V single point of a molecule in our DFT code, with a search for lower electronic states (13 atoms): 83 s on 8 vCPUs (AMD EPYC).", "HSE06-D3(BJ) single point in our DFT code, with a search for lower electronic states, 2 runs (151 atoms): 732 to 964 s each on 16 vCPUs (AMD EPYC, Intel Xeon).", "ωB97M-V single point in our DFT code, with a search for lower electronic states, 2 runs (151 atoms): 1,204 to 1,850 s each on 16 vCPUs (AMD EPYC, Intel Xeon).", "r²SCAN+rVV10 single point of a molecule in our DFT code, with a search for lower electronic states, 2 runs (18 atoms): 53 to 74 s each on 16 vCPUs (Intel Xeon).", "rev-vdW-DF2 single point of a molecule in our DFT code, with a search for lower electronic states (18 atoms): 70 s on 16 vCPUs (AMD EPYC).", "RPBE single point of a molecule in our DFT code, with a search for lower electronic states (18 atoms): 32 s on 16 vCPUs (Intel Xeon).", "HSE06-D3(BJ) single point of a molecule in our DFT code, with a search for lower electronic states (18 atoms): 13 s on one H100.", "ωB97M-V single point of a molecule in our DFT code, with a search for lower electronic states (18 atoms): 25 s on one H100.", "HSE06-D3(BJ) single point of a molecule in our DFT code, with a search for lower electronic states (5 atoms): 10 s on one H200.", "ωB97M-V single point of a molecule in our DFT code, with a search for lower electronic states (5 atoms): 13 s on one H200."]}